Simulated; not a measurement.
{"title": "On LiF(100), CH₃COCl hands one Cl to one Li atom, and leaves with one of the surface's halogen atoms", "sort": "barrier of a ligand exchange", "process": "A model of a step in thermal atomic layer etching. Materials and reagents are varied systematically, so this pair needn't be a known or workable etch.", "equation": "F* + CH₃COCl → Cl* + CH₃COF", "notation": "A star marks what is bound to the surface. Each gas is the one written molecule, though some would condense or form dimers, as those of Al and Ga do strongly.", "surface": "LiF(100). The reacting atom is one of the top Li atoms, chosen for its low coordination. It starts with 5 F as neighbours, of which no F is terminal. Only paths that hand the ligand to that atom were searched.", "series": [{"series": "On fluorides and fluorinated surfaces, CH₃COCl hands one Cl to a metal atom, and leaves with one of the surface's halogen atoms", "what_changes": "the surface", "here": "LiF(100)"}, {"series": "On LiF(100), a reagent hands one Cl to one Li atom, and leaves with one of the surface's halogen atoms", "what_changes": "the reagent", "here": "CH₃COCl"}], "method": {"slab": "The slab was cut from the crystal, at r²SCAN+rVV10's lattice, as a stoichiometric and nonpolar one whose ending the learned potential PET-MAD chose. Both its sides were relaxed in r²SCAN+rVV10 before its lowest atoms were held. For this record DFT relaxed all but the 60 held atoms of the slab's 150 (Li₇₅F₇₅), in a periodic cell of 11.58 by 11.58 Å at 118° (1.18 nm²) that is 25 Å high.", "dft": "Plane-wave PAW DFT, with a cutoff of 570 eV (around which the plane waves fade out), the Γ point alone, Gaussian smearing of 0.02 eV and a dipole correction. Each gas is one molecule in a box, at the same cutoff. Structures were converged on r²SCAN+rVV10's own forces, to 0.03 eV/Å unless a doubt says otherwise, by our optimiser, in which a learned potential only chooses the next point. Each energy is then a single point with a search for lower electronic states, magnetic ones included. The values in HSE06-D3(BJ), rev-vdW-DF2, RPBE and ωB97M-V are such single points on r²SCAN+rVV10's structures, and not those methods' own minima or saddles. RPBE has no dispersion term, so can put a state that dispersion binds, as it does a large adsorbed molecule, far too high.", "search": "Paths were searched with the potential PET-MAD (PET-MAD-S 1.6, learned from r²SCAN without spin), with D3(BJ) added. From 16 choices of reacting atoms it relaxed 203 poses with the bonds half made, tried to climb from 32 of them to saddles, and drove the bonds from 20 other starts, and found 38 paths, repeats included. The choices were of these sorts: C goes to a bridging F of the same Li atom; C goes to a bridging F that isn't bonded to that Li atom. 4 of the lowest paths were then tried in the DFT run that was kept. The record gives one that runs downhill from the gas if there is one, and otherwise the lowest, preferring those without side reactions. Each saddle has a negative curvature in DFT, and was followed down on both sides. A lower path, or another reaction altogether, may exist. Any barrier between the gas and the path's start wasn't searched for in DFT. Where a path's products lie above its saddle, it was ranked mostly by their energy in the potential. The potential also searched for deeper bound states, from about 30 starts in which the ligand had already passed. By the potential, none was deep enough for its rise to the products to exceed the path's largest.", "zero_point_terms": "They are harmonic, from the vibrations of 17 atoms at and around the reacting bonds, with all the others held.", "warnings": "The optimiser's points go through the program's interface for dynamics, which can warn of a trajectory's energy whenever the search jumps to an unrelated structure. A real change of electronic state at a given structure shows against its single point, and is then listed as a doubt."}, "known_errors": ["This sort missed our check against the temperatures at which chlorosilanes begin to exchange Cl for F on fluoride powders, which tests only an order. Over 14 cases, the path's highest point over the free reagent in r²SCAN+rVV10 put 16 of 22 like pairs (73%) in the measured order, where the mark was 75% and chance gives 50%. No other reagent or sort of surface was tested. Si(CH₃)₄, which doesn't react, lay above SiCl₄ on 5 of the 5 fluorides that have both values, where the mark was 5 of 6. No single step's measured barrier was found.", "A search with twice the effort and another seed led DFT to a highest saddle or a product over 0.1 eV lower in 8 of 28 repeated cases (by up to 1.19 eV), and to another sort of outcome in 3. On bare oxides alone, it found a lower one in 4 of 7. A finer k-mesh changed 14 cases' energies by 0.003 eV on average (0.4% of their mean size), and by at most 0.01.", "Molecules and crystals passed our check of the changes between like cases, against measured or tabulated enthalpies, which include the vibrations that these energies lack. r²SCAN+rVV10's mean errors, with their shares of the enthalpies' mean size, were 0.17 eV (5%) for 19 sublimations of halides, 0.10 eV (9%) for 13 gaseous dimers and adducts, 0.31 eV (33%) for 9 gas reactions that each exchange two to four F for Cl (half of it from InF₃ alone) and 0.33 eV (35%) for 4 reactions that form gaseous acetylacetonates. In the first two groups its values mostly lie above the enthalpies. On r²SCAN+rVV10's structures the four shares were 4, 8, 50 and 52% in HSE06-D3(BJ); 11, 10, 39 and 46% in rev-vdW-DF2; 43, 42, 41 and 53% in RPBE; 4, 5, 35 and 24% in ωB97M-V.", "Energies are electronic ones, extrapolated to no smearing, with no zero-point, thermal or entropy terms and no spin–orbit coupling. They hold for this slab and coverage, and the slab's size wasn't varied for this case."], "doubts": ["Some of these results are doubtful; see the notes after them."], "reacting_bonds": {"site_and_mechanism": "C goes to a bridging F of the same Li atom", "bonds_to_form": ["Cl153–Li52", "C151–F123"], "bonds_to_break": ["C151–Cl153"], "bonds_free_to_break_or_stay": ["F123–Li52"]}, "outcome": "One saddle was found on the path.", "values": [{"quantity": "barrier", "definition": "The energy of the saddle less that of intermediate 1.", "eV": {"r²SCAN+rVV10": 1.27, "HSE06-D3(BJ)": 1.27, "rev-vdW-DF2": 1.23, "RPBE": 1.05, "ωB97M-V": 1.27}, "agreement": "The slab's 4 methods with dispersion span 0.04 eV, or 3% of r²SCAN+rVV10's value.", "zero_point_term_to_add_eV": {"r²SCAN+rVV10": 0.03}}, {"quantity": "saddle's energy from the gas", "definition": "The energy of the saddle less that of the reactants apart. It's negative where the saddle lies below the gas's level.", "eV": {"r²SCAN+rVV10": 0.84, "HSE06-D3(BJ)": 0.77, "rev-vdW-DF2": 0.93, "RPBE": 1.28, "ωB97M-V": 0.88}, "agreement": "The slab's 4 methods with dispersion agree on the sign, and span 0.16 eV, or 19% of r²SCAN+rVV10's value. RPBE, without dispersion, has the same sign as r²SCAN+rVV10.", "zero_point_term_to_add_eV": {"r²SCAN+rVV10": 0.05}}, {"quantity": "reverse barrier", "definition": "The energy of the saddle less that of the path's end.", "eV": {"r²SCAN+rVV10": 1.24, "HSE06-D3(BJ)": 1.33, "rev-vdW-DF2": 1.08, "RPBE": 0.94, "ωB97M-V": 1.33}, "agreement": "The slab's 4 methods with dispersion span 0.25 eV, or 20% of r²SCAN+rVV10's value.", "zero_point_term_to_add_eV": {"r²SCAN+rVV10": 0.0}}, {"quantity": "largest rise", "definition": "Each method's own largest rise from one state to a later one, between the reactants and the products, among the states that it calculated. In r²SCAN+rVV10 it's from intermediate 1 to the saddle.", "eV": {"r²SCAN+rVV10": 1.27, "HSE06-D3(BJ)": 1.27, "rev-vdW-DF2": 1.23, "RPBE": 1.28, "ωB97M-V": 1.27}, "agreement": "The slab's 4 methods with dispersion span 0.04 eV, or 3% of r²SCAN+rVV10's value.", "zero_point_term_to_add_eV": {"r²SCAN+rVV10": 0.03}}, {"quantity": "adsorption energy", "definition": "The energy of intermediate 1 less that of the reactants apart. It's negative where the gas binds, before it reacts. Only places near the reacting sites were searched.", "eV": {"r²SCAN+rVV10": -0.42, "HSE06-D3(BJ)": -0.5, "rev-vdW-DF2": -0.3, "RPBE": 0.23, "ωB97M-V": -0.39}, "agreement": "The slab's 4 methods with dispersion agree on the sign, and span 0.20 eV, or 48% of r²SCAN+rVV10's value. RPBE, without dispersion, has the opposite sign to r²SCAN+rVV10.", "zero_point_term_to_add_eV": {"r²SCAN+rVV10": 0.02}}, {"quantity": "reaction energy", "definition": "The energy of the products apart less that of the reactants apart. It's negative where the step releases energy. The surface after was relaxed from this path's end, and may not be in its lowest form.", "eV": {"r²SCAN+rVV10": 0.13, "HSE06-D3(BJ)": -0.06, "rev-vdW-DF2": 0.25, "RPBE": 0.33, "ωB97M-V": 0.03}, "agreement": "The slab's 4 methods with dispersion disagree on the sign, and span 0.31 eV, at least twice the size of r²SCAN+rVV10's value. RPBE, without dispersion, has the same sign as r²SCAN+rVV10.", "zero_point_term_to_add_eV": {"r²SCAN+rVV10": 0.02}}, {"quantity": "reaction energy before anything leaves", "definition": "The energy of the path's end less that of the reactants apart.", "eV": {"r²SCAN+rVV10": -0.39, "HSE06-D3(BJ)": -0.56, "rev-vdW-DF2": -0.16, "RPBE": 0.34, "ωB97M-V": -0.45}, "agreement": "The slab's 4 methods with dispersion agree on the sign, and span 0.40 eV, or 103% of r²SCAN+rVV10's value. RPBE, without dispersion, has the opposite sign to r²SCAN+rVV10.", "zero_point_term_to_add_eV": {"r²SCAN+rVV10": 0.06}}, {"quantity": "desorption energy of what leaves", "definition": "The energy of the products apart less that of the path's end. It includes the surface's relaxation afterwards, and no barrier to it was searched for.", "eV": {"r²SCAN+rVV10": 0.52, "HSE06-D3(BJ)": 0.5, "rev-vdW-DF2": 0.41, "RPBE": -0.01, "ωB97M-V": 0.48}, "agreement": "The slab's 4 methods with dispersion agree on the sign, and span 0.11 eV, or 21% of r²SCAN+rVV10's value.", "zero_point_term_to_add_eV": {"r²SCAN+rVV10": -0.03}}], "rate_constants": {"about": "log₁₀ of rates in s⁻¹ over one saddle at one site, by harmonic transition-state theory. Each takes its method's energies, and r²SCAN+rVV10's quantum vibrations of the atoms that the zero-point terms cover, with those under 50 cm⁻¹ raised to that. The spread is that of the methods with dispersion. It isn't the whole error, since tunnelling, other paths, anharmonic motion and the other atoms' entropy are left out. None is given where a barrier is too low for the theory, or from a molecule that the method binds by under 3kT. They haven't been checked against measurements, and aren't rates of growth or etching.", "tables": [{"of": "From the gas over the saddle. It's for a free site and an ideal gas at 1 Torr, and holds while adsorbed molecules mostly desorb again. None is given where they would mostly fill the site.", "rates": [{"celsius": 150, "log10_per_second": {"r²SCAN+rVV10": -10.3, "HSE06-D3(BJ)": -9.4, "rev-vdW-DF2": -11.3, "RPBE": -15.5, "ωB97M-V": -10.7}, "spread_in_decades": 1.9}, {"celsius": 250, "log10_per_second": {"r²SCAN+rVV10": -8.1, "HSE06-D3(BJ)": -7.4, "rev-vdW-DF2": -8.9, "RPBE": -12.3, "ωB97M-V": -8.5}, "spread_in_decades": 1.5}, {"celsius": 350, "log10_per_second": {"r²SCAN+rVV10": -6.7, "HSE06-D3(BJ)": -6.1, "rev-vdW-DF2": -7.3, "RPBE": -10.2, "ωB97M-V": -6.9}, "spread_in_decades": 1.2}]}, {"of": "From intermediate 1 over the saddle. The molecule can desorb instead, so this doesn't rank gases by how readily they react.", "rates": [{"celsius": 150, "log10_per_second": {"r²SCAN+rVV10": -3.3, "HSE06-D3(BJ)": -3.2, "rev-vdW-DF2": -2.8, "RPBE": null, "ωB97M-V": -3.3}, "spread_in_decades": 0.5}, {"celsius": 250, "log10_per_second": {"r²SCAN+rVV10": -0.3, "HSE06-D3(BJ)": -0.3, "rev-vdW-DF2": 0.0, "RPBE": null, "ωB97M-V": -0.4}, "spread_in_decades": 0.4}, {"celsius": 350, "log10_per_second": {"r²SCAN+rVV10": 1.7, "HSE06-D3(BJ)": 1.7, "rev-vdW-DF2": 2.0, "RPBE": null, "ωB97M-V": 1.6}, "spread_in_decades": 0.4}]}, {"of": "Backwards from the path's end over the saddle. The molecule can desorb instead, so this doesn't rank gases by how readily they react.", "rates": [{"celsius": 150, "log10_per_second": {"r²SCAN+rVV10": -2.5, "HSE06-D3(BJ)": -3.6, "rev-vdW-DF2": -0.7, "RPBE": null, "ωB97M-V": -3.6}, "spread_in_decades": 2.9}, {"celsius": 250, "log10_per_second": {"r²SCAN+rVV10": 0.3, "HSE06-D3(BJ)": -0.6, "rev-vdW-DF2": 1.8, "RPBE": null, "ωB97M-V": -0.6}, "spread_in_decades": 2.4}, {"celsius": 350, "log10_per_second": {"r²SCAN+rVV10": 2.2, "HSE06-D3(BJ)": 1.4, "rev-vdW-DF2": 3.5, "RPBE": null, "ωB97M-V": 1.4}, "spread_in_decades": 2.1}]}]}, "notes": ["Where two minima follow each other on the path, the saddle between them wasn't located. They can differ in conformation or in bonding.", "The first search's path had its top at +0.84 eV from the reactants apart in r²SCAN+rVV10, and a saddle at which none of the step's bonds was clearly changing. So the search was repeated from another seed. That gave a path whose saddles and end reach +0.84 eV, and whose reaction energy is +0.12 eV. It may have had no saddle, or a higher start. It was less sound or not clearly better, so this record gives the first. The first's reaction energy is +0.12 eV."], "states": {"about": "All of these are r²SCAN+rVV10's, unless a key names another method. An atom's number is its place in the cell, and a bonded neighbour is any atom within about 1.3 times the sum of the covalent radii, which at a saddle can be a mere contact. Energies count from the surface before the step, with any arriving gas far away. An imaginary wavenumber is from DFT's curvature along a direction that the optimiser's model gave, so its size is a lower limit. Stiff vibrations are the harmonic ones above 1300 cm⁻¹, of the atoms around the reacting bonds alone. A slab's gap and edges are those of the whole thin slab at its k-points, surface states and underside included, so they aren't the material's own. Where a molecule has no bound empty level, its LUMO is a state of its box. The dipole is the whole cell's, and is positive where its positive end is on top. A bond is called parted once it's over a fifth longer than at first, so its atoms can still be bonded neighbours.", "in_order": [{"state": "the surface before the step", "is": "a minimum", "lengths_Å": {"F123–Li52": 1.99}, "bonded_neighbours_Å": {"Li52": "F110 1.95, F129 1.99, F124 1.99, F122 1.99, F123 1.99", "F123": "Li62 1.98, Li56 1.99, Li52 1.99, Li53 1.99, Li54 2.00"}, "bader_charges_e": {"Li52": 0.92, "F123": -0.91}, "gap_eV": {"r²SCAN+rVV10": 7.77, "HSE06-D3(BJ)": 8.75}, "band_edges_from_the_vacuum_eV": {"r²SCAN+rVV10": {"highest_filled": -8.18, "lowest_empty": -0.41}, "HSE06-D3(BJ)": {"highest_filled": -9.27, "lowest_empty": -0.53}}, "dipole_e_Å": -0.02}, {"state": "the arriving gas", "is": "a molecule of C₂H₃OCl", "lengths_Å": {"C151–Cl153": 1.81}, "stiff_vibrations_per_cm": [1375, 1459, 1459, 1877, 3051, 3125, 3156], "bonded_neighbours_Å": {"C151": "O152 1.18, C154 1.49, Cl153 1.81", "Cl153": "C151 1.81"}, "bader_charges_e": {"C151": 1.24, "Cl153": -0.28}, "homo_lumo_gap_eV": {"r²SCAN+rVV10": 5.43, "HSE06-D3(BJ)": 6.7}}, {"state": "the path's start", "is": "a minimum", "energy_eV": -0.42, "lengths_Å": {"Cl153–Li52": 3.57, "C151–F123": 2.7, "C151–Cl153": 1.81, "F123–Li52": 1.98}, "other_bonds_since_the_reactants": "Li56–O152 formed"}, {"state": "intermediate 1", "is": "a minimum", "energy_eV": -0.42, "lengths_Å": {"Cl153–Li52": 3.08, "C151–F123": 2.73, "C151–Cl153": 1.82, "F123–Li52": 2.02}, "stiff_vibrations_per_cm": [1373, 1451, 1469, 1859, 3042, 3111, 3144], "bonded_neighbours_Å": {"Li52": "F110 1.98, F122 1.98, F124 1.98, F129 1.99, F123 2.02", "F123": "Li56 1.99, Li62 1.99, Li54 1.99, Li52 2.02, Li53 2.04", "C151": "O152 1.18, C154 1.49, Cl153 1.82", "Cl153": "C151 1.82"}, "bader_charges_e": {"Li52": 0.92, "F123": -0.91, "C151": 1.24, "Cl153": -0.28}, "gap_eV": {"r²SCAN+rVV10": 5.39, "HSE06-D3(BJ)": 6.68}, "dipole_e_Å": 0.11, "other_bonds_since_the_reactants": "Li53–O152 formed"}, {"state": "the saddle", "is": "a saddle", "energy_eV": 0.84, "lengths_Å": {"Cl153–Li52": 2.28, "C151–F123": 1.43, "C151–Cl153": 2.56, "F123–Li52": 3.48}, "angles_deg": {"C151–Cl153–Li52": 95, "F123–Li52–Cl153": 57, "Cl153–C151–F123": 90, "Li52–F123–C151": 81}, "imaginary_wavenumber_per_cm": 46, "stiff_vibrations_per_cm": [1388, 1447, 1471, 1845, 3030, 3141, 3191], "bonded_neighbours_Å": {"Li52": "F122 1.84, F124 2.03, F129 2.07, F110 2.45, Cl153 2.28", "F123": "C151 1.43, Li56 2.00", "C151": "O152 1.19, F123 1.43, C154 1.48", "Cl153": "Li52 2.28"}, "bader_charges_e": {"Li52": 0.91, "F123": -0.69, "C151": 1.56, "Cl153": -0.77}, "gap_eV": {"r²SCAN+rVV10": 4.47, "HSE06-D3(BJ)": 5.46}, "dipole_e_Å": -0.41, "other_bonds_since_the_reactants": "Li53–O152 formed, and Li52–F110, Li53–F123, Li54–F123 and Li62–F123 parted"}, {"state": "the path's end", "is": "a minimum", "energy_eV": -0.39, "lengths_Å": {"Cl153–Li52": 2.41, "C151–F123": 1.37, "C151–Cl153": 3.92, "F123–Li52": 6.51}, "stiff_vibrations_per_cm": [1387, 1456, 1467, 1881, 3031, 3116, 3172], "bonded_neighbours_Å": {"Li52": "F122 1.88, F110 1.99, F124 2.02, F129 2.02, Cl153 2.41", "F123": "C151 1.37, Li70 2.31", "C151": "O152 1.19, F123 1.37, C154 1.48", "Cl153": "Li62 2.41, Li53 2.41, Li56 2.41, Li52 2.41"}, "bader_charges_e": {"Li52": 0.91, "F123": -0.67, "C151": 1.65, "Cl153": -0.88}, "gap_eV": {"r²SCAN+rVV10": 5.4, "HSE06-D3(BJ)": 6.58}, "dipole_e_Å": 0.16, "other_bonds_since_the_reactants": "Li49–O152, Li53–Cl153, Li56–Cl153, Li62–Cl153 and Li70–F123 formed, and Li53–F123, Li54–F123, Li56–F123 and Li62–F123 parted"}, {"state": "the surface after the step", "is": "a minimum", "lengths_Å": {"Cl153–Li52": 2.37}, "bonded_neighbours_Å": {"Li52": "F122 1.88, F110 2.00, F124 2.04, F129 2.04, Cl153 2.37", "Cl153": "Li62 2.37, Li53 2.37, Li52 2.37, Li56 2.37"}, "bader_charges_e": {"Li52": 0.91, "Cl153": -0.88}, "gap_eV": {"r²SCAN+rVV10": 6.58, "HSE06-D3(BJ)": 7.13}, "band_edges_from_the_vacuum_eV": {"r²SCAN+rVV10": {"highest_filled": -7.43, "lowest_empty": -0.85}, "HSE06-D3(BJ)": {"highest_filled": -8.09, "lowest_empty": -0.96}}, "dipole_e_Å": -0.3, "other_bonds_since_the_reactants": "Li53–Cl153, Li56–Cl153 and Li62–Cl153 formed"}, {"state": "the leaving gas", "is": "a molecule of C₂H₃OF", "lengths_Å": {"C151–F123": 1.37}, "stiff_vibrations_per_cm": [1386, 1463, 1468, 1900, 3058, 3121, 3172], "bonded_neighbours_Å": {"F123": "C151 1.37", "C151": "O152 1.18, F123 1.37, C154 1.49"}, "bader_charges_e": {"F123": -0.66, "C151": 1.67}, "homo_lumo_gap_eV": {"r²SCAN+rVV10": 6.3, "HSE06-D3(BJ)": 7.74}}]}, "structures": {"about": "Positions in Å of the reacting groups and the atoms that hold them, with the vacuum along +z. The minima and saddles are r²SCAN+rVV10's. The slab is periodic in its plane, so two bonded atoms may be printed a cell apart.", "the path's start": "Li49 7.15 0.35 13.93; Li52 5.81 5.79 13.92; Li53 6.48 3.06 13.96; Li54 4.77 4.08 11.99; Li56 3.74 2.35 14.01; Li62 3.05 5.11 13.87; Li70 4.43 -0.34 13.94; F110 5.79 5.80 11.98; F122 6.81 7.49 13.99; F123 4.76 4.11 13.98; F124 7.50 4.77 13.97; F129 4.09 6.81 14.02; C151 4.27 3.61 16.59; O152 3.89 2.52 16.31; Cl153 6.02 3.90 16.94; C154 3.46 4.85 16.74; H155 3.89 5.65 16.15; H156 2.43 4.64 16.43; H157 3.48 5.16 17.78", "the saddle": "Li49 7.17 0.31 13.93; Li52 5.92 6.03 14.40; Li53 6.70 2.95 14.15; Li54 4.79 4.11 11.82; Li56 3.66 2.21 14.01; Li62 2.91 5.25 14.05; Li70 4.45 -0.38 13.92; F110 5.77 5.76 11.97; F122 6.85 7.56 13.97; F123 4.18 3.27 15.63; F124 7.46 4.77 14.00; F129 4.06 6.79 13.91; C151 5.27 3.26 16.55; O152 6.34 2.99 16.10; Cl153 5.27 5.82 16.58; C154 4.76 3.15 17.93; H155 3.88 3.76 18.07; H156 4.52 2.09 18.10; H157 5.55 3.46 18.62", "the path's end": "Li49 7.17 0.30 14.07; Li52 5.87 5.92 14.02; Li53 6.60 3.00 13.99; Li54 4.77 4.09 11.87; Li56 3.67 2.26 13.98; Li62 2.95 5.18 14.02; Li70 4.45 -0.37 13.98; F110 5.78 5.77 12.03; F122 6.83 7.53 14.00; F123 4.75 -0.10 16.25; F124 7.55 4.79 13.96; F129 4.08 6.86 13.97; C151 5.81 0.64 16.70; O152 6.89 0.47 16.23; Cl153 4.77 4.08 15.13; C154 5.38 1.58 17.75; H155 4.81 2.38 17.26; H156 4.72 1.09 18.47; H157 6.25 2.02 18.24"}, "notes_on_the_results": {"doubts": ["The potential also found a route to the products apart with no saddle, whose top it puts at +0.5 eV, so the gas may be able to leave without crossing this one.", "At the saddle none of the step's own bonds is clearly forming or breaking: each is either well beyond a bond's length or little changed by the unstable mode, in which F123 moves most. So it's either a very loose saddle or that of another motion on the way, such as a group's turning. Values that rest on it are this path's, and a better path may lie lower."]}, "run_times": ["search for a molecule's low forms with the learned potential OrbMol-v2, 2 runs (7 atoms): 13 to 15 s each on 8 vCPUs (AMD EPYC).", "search for the step's paths with the learned potential PET-MAD and D3(BJ), 2 runs (157 atoms): 4,321 to 6,505 s each on 16 vCPUs (AMD EPYC).", "r²SCAN+rVV10 relaxation, with the learned potential PET-MAD choosing the steps, 10 runs (150 to 157 atoms): 24 to 290 s each on 16 vCPUs (AMD EPYC, Intel Xeon, Intel Xeon 6975P-C).", "r²SCAN+rVV10 single point, with a search for lower electronic states, 18 runs (150 to 157 atoms): 33 to 143 s each on 16 vCPUs (AMD EPYC, AMD EPYC 9755, Intel Xeon, Intel Xeon 6975P-C, Intel Xeon Platinum 8488C).", "r²SCAN+rVV10 relaxation of a molecule in the DFT code, with the learned potential PET-MAD choosing the steps, 4 runs (7 atoms): 22 to 48 s each on 8 vCPUs (AMD EPYC, Intel Xeon, Intel Xeon 6975P-C).", "r²SCAN+rVV10 single point of a molecule in the DFT code, with a search for lower electronic states, 6 runs (7 atoms): 37 to 62 s each on 8 vCPUs (AMD EPYC 9755, Intel Xeon).", "r²SCAN+rVV10 search for saddles and their ends in the DFT code, with the learned potential PET-MAD choosing the steps, 2 runs (157 atoms): 2,600 to 3,210 s each on 16 vCPUs (AMD EPYC).", "rev-vdW-DF2 single point of a molecule in the DFT code, with a search for lower electronic states, 4 runs (7 atoms): 23 to 40 s each on 8 vCPUs (AMD EPYC, AMD EPYC 9755, Intel Xeon).", "RPBE single point of a molecule in the DFT code, with a search for lower electronic states, 4 runs (7 atoms): 14 to 24 s each on 8 vCPUs (AMD EPYC, AMD EPYC 9755, Intel Xeon).", "HSE06-D3(BJ) single point of a molecule in the DFT code, with a search for lower electronic states, 4 runs (7 atoms): 25 to 56 s each on 8 vCPUs (AMD EPYC, AMD EPYC 9755, Intel Xeon).", "ωB97M-V single point of a molecule in the DFT code, with a search for lower electronic states, 2 runs (7 atoms): 91 to 201 s each on 8 vCPUs (AMD EPYC 9755, Intel Xeon).", "rev-vdW-DF2 single point, with a search for lower electronic states, 3 runs (150 atoms): 28 to 60 s each on 16 vCPUs (AMD EPYC).", "RPBE single point, with a search for lower electronic states, 3 runs (150 atoms): 17 to 54 s each on 16 vCPUs (AMD EPYC, Intel Xeon).", "HSE06-D3(BJ) single point, with a search for lower electronic states (150 atoms): 15 s on one H100.", "ωB97M-V single point, with a search for lower electronic states (150 atoms): 19 s on one H100.", "rev-vdW-DF2 single points on 4 structures in the DFT code, with a search for lower electronic states, 2 runs (157 atoms): 145 to 310 s each on 16 vCPUs (AMD EPYC).", "RPBE single points on 4 structures in the DFT code, with a search for lower electronic states, 2 runs (157 atoms): 115 to 166 s each on 16 vCPUs (AMD EPYC, Intel Xeon 6975P-C).", "HSE06-D3(BJ) single points on 4 structures in the DFT code, with a search for lower electronic states, 2 runs (157 atoms): 57 to 66 s each on one H100.", "ωB97M-V single points on 4 structures in the DFT code, with a search for lower electronic states, 2 runs (157 atoms): 95 to 113 s each on one H100.", "r²SCAN+rVV10 force constants by finite differences in the DFT code, 10 runs (150 to 157 atoms): 574 to 2,225 s each on 16 vCPUs (AMD EPYC, AMD EPYC 9755, Intel Xeon, Intel Xeon 6975P-C).", "r²SCAN+rVV10 force constants by finite differences in the DFT code, 2 runs (7 atoms): 199 to 231 s each on 8 vCPUs (Intel Xeon).", "search for bound states with the learned potential PET-MAD and D3(BJ) (157 atoms): 367 s on 16 vCPUs (Intel Xeon).", "HSE06-D3(BJ) single point, with a search for lower electronic states (150 atoms): 21 s on one H200.", "ωB97M-V single point, with a search for lower electronic states (150 atoms): 25 s on one H200.", "search for low forms with the learned potential PET-MAD and D3(BJ) (150 atoms): 1,852 s on 16 vCPUs (AMD EPYC).", "HSE06-D3(BJ) single point, with a search for lower electronic states (150 atoms): 218 s on 16 vCPUs (AMD EPYC).", "ωB97M-V single point, with a search for lower electronic states (150 atoms): 741 s on 16 vCPUs (AMD EPYC).", "r²SCAN+rVV10 relaxation of a molecule in the DFT code, with the learned potential OrbMol-v2 choosing the steps, 2 runs (7 atoms): 31 to 32 s each on 16 vCPUs (AMD EPYC, Intel Xeon).", "a run of the DFT code that needed more memory, 2 runs (7 atoms): 45 to 50 s each on 8 vCPUs (AMD EPYC).", "ωB97M-V single point of a molecule in the DFT code, with a search for lower electronic states, 2 runs (7 atoms): 120 to 177 s each on 16 vCPUs (AMD EPYC 9755)."]}